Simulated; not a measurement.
{"series": "Exchange of hydroxide, oxide or water for H₄SiO₄, to give M(V) with 1 × silicate, at a net charge of −1", "what_changes": "the element M", "about": "These values are gathered from the members' own records, and the series may have further members that aren't given here. A pair of members is compared in the methods that have both. The methods disagree on it if two put it in opposite orders, each by more than any stated margin, and it's otherwise too close to tell if one is within that margin. Signs are counted likewise. A percentage is null where the mean size is within the margin. Agreement between methods doesn't show that they're right.", "quantities": [{"quantity": "log₁₀ K of exchange, with 12 outer waters", "methods_and_checks": ["Single points in def2-TZVPD and SMD water, with any CCSD(T) in a local approximation (DLPNO) and near its basis limit, on B3LYP-D4's structures and vibrations of the lowest forms that a learned potential proposed, at 25 °C. Any CCSD(T) has ωB97M-V's outer waters. All methods share their arrangements, which scatter by about 6 kJ/mol a solute, so small differences between members may be chance. We found too few measured constants of this sort to check it. As a rough guide, this is the check of our binding constants. Against 553 binding constants that were measured, or follow from measured constants, ωB97M-V's values with 12 outer waters were 2.5 powers of ten off on average (50% of their mean size), with a mean error of +1.8.", {"for": ["V", "Nb", "Ta"], "about": "The local approximation can err more for a metal's oxo ions than for other species. On seven such reactions it was within 0.04 eV of canonical CCSD(T) for four, and off by 1.0, 2.2 and 2.3 powers of ten for the rest, the last being for HMnO₄'s pKa with no outer waters, which it puts at −2.0 against the canonical −4.3 (about 50% off)."}], "members": [{"member": "V", "note": "[VO₂(OH)₂]⁻ + H₄SiO₄ ⇌ [VO₂(H₃SiO₄)(OH)]⁻ + H₂O. Its record lists a doubt.", "ωB97M-V": 2.5, "PBE0-D3(BJ)": 2.9, "r²SCAN-D4": 1.5, "CCSD(T)": 2.8}, {"member": "As", "note": "[AsO₂(OH)₂]⁻ + H₄SiO₄ ⇌ [AsO₂(H₃SiO₄)(OH)]⁻ + H₂O.", "ωB97M-V": -2.1, "PBE0-D3(BJ)": -1.9, "r²SCAN-D4": -2.9, "CCSD(T)": -2.1}, {"member": "Nb", "note": "[NbO(OH)₄(H₂O)]⁻ + H₄SiO₄ ⇌ [NbO(H₃SiO₄)(OH)₃(H₂O)]⁻ + H₂O.", "ωB97M-V": 1.8, "PBE0-D3(BJ)": 2.2, "r²SCAN-D4": 0.7, "CCSD(T)": 2.1}, {"member": "Sb", "note": "[Sb(OH)₆]⁻ + H₄SiO₄ ⇌ [Sb(H₃SiO₄)(OH)₅]⁻ + H₂O.", "ωB97M-V": 2.2, "PBE0-D3(BJ)": 2.3, "r²SCAN-D4": 1.2, "CCSD(T)": 2.2}, {"member": "Ta", "note": "[TaO(OH)₄(H₂O)]⁻ + H₄SiO₄ ⇌ [TaO(H₃SiO₄)(OH)₃(H₂O)]⁻ + H₂O.", "ωB97M-V": 3.9, "PBE0-D3(BJ)": 4.1, "r²SCAN-D4": 3.2, "CCSD(T)": 4.2}], "agreement": {"margin": 0.5, "all methods": {"on_each_member's_sign": {"agree": 5, "disagree": 0}, "on_each_pair's_order": {"agree": 8, "disagree": 0, "too_close_to_tell": 2}}, "PBE0-D3(BJ) against ωB97M-V": {"on_each_member's_sign": {"agree": 5, "disagree": 0}, "on_each_pair's_order": {"agree": 8, "disagree": 0, "too_close_to_tell": 2}, "mean_difference": 0.26, "mean_absolute_difference_as_percent_of_the_mean_size": 10.4, "mean_absolute_difference_in_changes_between_members_as_percent_of_their_mean_size": 6.3}, "r²SCAN-D4 against ωB97M-V": {"on_each_member's_sign": {"agree": 5, "disagree": 0}, "on_each_pair's_order": {"agree": 8, "disagree": 0, "too_close_to_tell": 2}, "mean_difference": -0.92, "mean_absolute_difference_as_percent_of_the_mean_size": 36.8, "mean_absolute_difference_in_changes_between_members_as_percent_of_their_mean_size": 7.9}, "CCSD(T) against ωB97M-V": {"on_each_member's_sign": {"agree": 5, "disagree": 0}, "on_each_pair's_order": {"agree": 8, "disagree": 0, "too_close_to_tell": 2}, "mean_difference": 0.18, "mean_absolute_difference_as_percent_of_the_mean_size": 7.2, "mean_absolute_difference_in_changes_between_members_as_percent_of_their_mean_size": 7.1}}}, {"quantity": "log₁₀ K of exchange, with no outer waters", "methods_and_checks": ["Single points in def2-TZVPD and SMD water, with any CCSD(T) in a local approximation (DLPNO) and near its basis limit, on B3LYP-D4's structures and vibrations of the lowest forms that a learned potential proposed, at 25 °C. Each species' form was chosen by ωB97M-V, allowing for outer waters, and so needn't be its lowest without them, or in another method. We found too few measured constants of this sort to check it. As a rough guide, this is the check of our binding constants. Against 553 binding constants that were measured, or follow from measured constants, ωB97M-V's values with no outer waters were 9.3 powers of ten off on average (185% of their mean size), with a mean error of +9.3.", {"for": ["V", "Nb", "Ta"], "about": "The local approximation can err more for a metal's oxo ions than for other species. On seven such reactions it was within 0.04 eV of canonical CCSD(T) for four, and off by 1.0, 2.2 and 2.3 powers of ten for the rest, the last being for HMnO₄'s pKa with no outer waters, which it puts at −2.0 against the canonical −4.3 (about 50% off)."}], "members": [{"member": "V", "note": "[VO₂(OH)₂]⁻ + H₄SiO₄ ⇌ [VO₂(H₃SiO₄)(OH)]⁻ + H₂O. Its record lists a doubt.", "ωB97M-V": 2.1, "PBE0-D3(BJ)": 2.2, "r²SCAN-D4": 2.1, "LC-ωPBE-D3(BJ)": 2.3, "CCSD(T)": 2.4}, {"member": "As", "note": "[AsO₂(OH)₂]⁻ + H₄SiO₄ ⇌ [AsO₂(H₃SiO₄)(OH)]⁻ + H₂O.", "ωB97M-V": -0.4, "PBE0-D3(BJ)": -0.1, "r²SCAN-D4": -0.3, "LC-ωPBE-D3(BJ)": -0.2, "CCSD(T)": -0.5}, {"member": "Nb", "note": "[NbO(OH)₄(H₂O)]⁻ + H₄SiO₄ ⇌ [NbO(H₃SiO₄)(OH)₃(H₂O)]⁻ + H₂O.", "ωB97M-V": 4.4, "PBE0-D3(BJ)": 4.6, "r²SCAN-D4": 4.4, "LC-ωPBE-D3(BJ)": 4.7, "CCSD(T)": 4.8}, {"member": "Sb", "note": "[Sb(OH)₆]⁻ + H₄SiO₄ ⇌ [Sb(H₃SiO₄)(OH)₅]⁻ + H₂O.", "ωB97M-V": 2.6, "PBE0-D3(BJ)": 2.8, "r²SCAN-D4": 2.6, "LC-ωPBE-D3(BJ)": 2.9, "CCSD(T)": 2.6}, {"member": "Ta", "note": "[TaO(OH)₄(H₂O)]⁻ + H₄SiO₄ ⇌ [TaO(H₃SiO₄)(OH)₃(H₂O)]⁻ + H₂O.", "ωB97M-V": 4.6, "PBE0-D3(BJ)": 5.1, "r²SCAN-D4": 5.0, "LC-ωPBE-D3(BJ)": 4.9, "CCSD(T)": 5.0}], "agreement": {"margin": 0.5, "all methods": {"on_each_member's_sign": {"agree": 4, "disagree": 0, "too_close_to_tell": 1}, "on_each_pair's_order": {"agree": 8, "disagree": 0, "too_close_to_tell": 2}}, "PBE0-D3(BJ) against ωB97M-V": {"on_each_member's_sign": {"agree": 4, "disagree": 0, "too_close_to_tell": 1}, "on_each_pair's_order": {"agree": 8, "disagree": 0, "too_close_to_tell": 2}, "mean_difference": 0.26, "mean_absolute_difference_as_percent_of_the_mean_size": 9.2, "mean_absolute_difference_in_changes_between_members_as_percent_of_their_mean_size": 7.3}, "r²SCAN-D4 against ωB97M-V": {"on_each_member's_sign": {"agree": 4, "disagree": 0, "too_close_to_tell": 1}, "on_each_pair's_order": {"agree": 8, "disagree": 0, "too_close_to_tell": 2}, "mean_difference": 0.1, "mean_absolute_difference_as_percent_of_the_mean_size": 3.5, "mean_absolute_difference_in_changes_between_members_as_percent_of_their_mean_size": 7.3}, "LC-ωPBE-D3(BJ) against ωB97M-V": {"on_each_member's_sign": {"agree": 4, "disagree": 0, "too_close_to_tell": 1}, "on_each_pair's_order": {"agree": 8, "disagree": 0, "too_close_to_tell": 2}, "mean_difference": 0.26, "mean_absolute_difference_as_percent_of_the_mean_size": 9.2, "mean_absolute_difference_in_changes_between_members_as_percent_of_their_mean_size": 2.4}, "CCSD(T) against ωB97M-V": {"on_each_member's_sign": {"agree": 4, "disagree": 0, "too_close_to_tell": 1}, "on_each_pair's_order": {"agree": 8, "disagree": 0, "too_close_to_tell": 2}, "mean_difference": 0.2, "mean_absolute_difference_as_percent_of_the_mean_size": 8.5, "mean_absolute_difference_in_changes_between_members_as_percent_of_their_mean_size": 11.4}}}, {"quantity": "the product's shortest bond from the centre to that ligand, in Å", "methods_and_checks": ["B3LYP-D4 in C-PCM water, with no outer waters. Each species' form was chosen by ωB97M-V, allowing for outer waters, and so needn't be its lowest without them, or in another method."], "members": [{"member": "V", "note": "In [VO₂(H₃SiO₄)(OH)]⁻.", "B3LYP-D4": 1.835}, {"member": "As", "note": "In [AsO₂(H₃SiO₄)(OH)]⁻.", "B3LYP-D4": 1.787}, {"member": "Nb", "note": "In [NbO(H₃SiO₄)(OH)₃(H₂O)]⁻.", "B3LYP-D4": 2.025}, {"member": "Sb", "note": "In [Sb(H₃SiO₄)(OH)₅]⁻.", "B3LYP-D4": 2.023}, {"member": "Ta", "note": "In [TaO(H₃SiO₄)(OH)₃(H₂O)]⁻.", "B3LYP-D4": 2.032}]}]}